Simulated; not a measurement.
{"formula": "Na3Cr2US6", "space_group": "C2/m", "property": "plasma frequency and Fermi velocity", "method": {"name": "r²SCAN", "program": "The DFT code and BoltzTraP2 26.3.1", "known_error": "In our tests on 28 metals, its plasma frequencies missed the measured ones by 13% in the median and were mostly too high, most of all in the magnets Fe and FeSn, at 1.7 and 2.6 times the measured."}, "notes": ["BoltzTraP2 interpolated the bands from 687 irreducible k-points. The sums over the Fermi surface are at 300 K, without spin–orbit coupling. The plasma frequency is Drude's, unscreened. All electrons are taken to have one mean free path λ, which isn't calculated. Correlations that make electrons heavier are left out.", "In reality an actinide's 5f bands are much changed by spin–orbit coupling and by correlation, which are left out, so these figures are only a rough guide wherever those bands reach the Fermi level.", "These are the figures of the magnetic order that is given, and can change much with that order.", "The remaining notes are on the crystal's structure and ground state.", "A partly filled 5f shell has several states in r²SCAN, and a calculation can end in one that is up to 0.1 eV per atom above the lowest, with another gap and another ranking of the magnetic orders.", "The ground state's moments on uranium are the spins alone, without the orbital moments that spin–orbit coupling brings. The real moments on uranium, and their order, may be quite different, or they may vanish.", "r²SCAN puts the filled 5f levels of uranium too high and the empty ones too low, which can close a gap, and then makes its magnetic order unreliable.", "r²SCAN can give a metal moments that are too large, or that the real one lacks, and can choose the wrong order.", "r²SCAN puts the magnetic metals Cr, Fe and Co too low in energy beside many of their compounds, so this crystal's energy above the hull may be too high."], "caution": "Some of these results are doubtful; see the notes after them.", "values": {"plasma_frequency_eV": 0.38, "rms_fermi_velocity_1e5_m_per_s": 1.29, "resistivity_times_mean_free_path_1e-16_ohm_m2": 457, "lowest_plasma_frequency_eV": 0.28, "highest_plasma_frequency_eV": 0.43, "resistivity_times_mean_free_path_along_best_axis_1e-16_ohm_m2": 386, "resistivity_times_mean_free_path_along_worst_axis_1e-16_ohm_m2": 676, "spin_polarisation_of_current_percent": 100}, "structure": {"cell": {"a": 6.447, "b": 11.172, "c": 6.961, "beta": 108.13}, "sites": [["Na", "2a", 0, 0, 0], ["Na", "4g", 0, 0.3373, 0], ["Cr", "4h", 0, 0.1671, 0.5], ["U", "2d", 0, 0.5, 0.5], ["S", "4i", 0.2129, 0, 0.7142], ["S", "8j", 0.2512, 0.3205, 0.7135]], "relaxed_in": "r²SCAN", "starting_structure": "a calculated one from the Alexandria database"}, "ground_state": {"method": "r²SCAN", "program": "dft", "energy_above_hull_meV_per_atom": 26, "magnetic_order": "ferromagnetic", "kind_of_order_is_decided_in_this_method": false}, "notes_on_the_results": {"notes": ["The plasma frequency is 0.43 eV along b, 0.41 at 6° from a and 0.28 at 6° from the normal to the ab plane, with a root mean square of 0.38.", "The resistivity times λ is 386 × 10⁻¹⁶ Ω m² along b, 402 at 5° from a and 676 at 5° from the normal to the ab plane, with a harmonic mean of 457.", "The mean plasma frequency is 0.38 eV for the majority spin and 0.00 eV for the minority spin, which add in squares. In these sums the two spins have 0.07 and 0.00 states per eV and atom. With one relaxation time, the current's spin polarisation is 100%, in favour of the majority spin.", "In this method it has few carriers, whose number rests on a slight overlap of the bands, so these figures are only rough.", "The remaining notes are on the crystal's structure and ground state.", "The magnetic order is undecided, since the lowest states are too close to rank with confidence.", "The ground state's bands, in r²SCAN, touch or overlap only slightly, and that functional can close a real gap.", "Spin–orbit coupling takes the ground state's density of states at the Fermi level from 0.08 to 0.11 per eV per atom."]}, "run_times": {"this_property": ["r²SCAN single point with band energies, 5 runs (12 atoms, 450 k-points, spin-polarised): from 40 s (bands at 100 k-points) to 1.9 min (bands at 687 k-points) on 16 vCPUs (Intel Xeon), summing to 6.0 min.", "BoltzTraP2, band interpolation and Boltzmann transport, 3 runs (12 atoms, 6 bands): from 3 s (100 irreducible k-points) to 4 s (687 irreducible k-points) on 4 vCPUs (Intel Xeon), summing to 10 s.", "Together these used 97 vCPU-minutes."]}}